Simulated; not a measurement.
{"about": "The threshold displacement energy is the least kinetic energy that one atom of a crystal has to be given for a defect to be left behind. It decides which ions and electrons damage the crystal in plasma etching, ion implantation and electron microscopy, and it depends strongly on the direction of the kick.", "case": "Ge, bonded to 4 Si, in SiGe (zinc blende structure), kicked in one direction (random direction 5, along [0.75 0.4 1], 54° from pointing at a bonded neighbour)", "series": ["Displacing Ge, bonded to 4 Si, in SiGe (zinc blende structure), as the kick's direction (indexed in cubic axes) changes", "Displacing an atom X, bonded to 4 A, in crystals AX of the zinc blende structure, with the kick's direction fixed (random direction 5, along [0.75 0.4 1], 54° from pointing at a bonded neighbour), as the crystal changes"], "method": "Born–Oppenheimer molecular dynamics in r²SCAN, in VASP (plane waves to 300 eV, the PAW files Si, Ge, one mean-value k-point, no spin, and Gaussian smearing of 0.1 eV), in a cell of 144 atoms at the lattice constants of r²SCAN. One atom of the relaxed crystal is given the kick, and our own velocity Verlet integrator moves the atoms on VASP's forces. Friction on the half of the atoms that lie farthest from the kick stands in for the rest of the crystal. A trajectory ends once every atom is back on a site of its own element, though not necessarily its first one, or once the damage has stopped changing. What is left is then relaxed, and counts as damage if an atom is still out of place and the cell lies over 0.5 eV above the perfect one. The kick is raised in strides of 20%, or more while no atom gets far, and the first stride that leaves damage is halved. Where an atom first went over 1.8 bonds and came back, at under two thirds of the threshold, the kicks 9.5% on either side are tried too. This ordered crystal stands in for the alloy in chips, which is random.", "limits": "The nuclei are classical and start at rest, with no thermal or zero-point motion, which would blur the threshold. The electrons stay in their lowest state without spin, so excited states and doping play no part. The cell as a whole is neutral, though a vacancy and an interstitial in it can take opposite charges. Damage counts as lasting if it's still there at the end, however small the barrier to its healing, so much of it may not survive at room temperature. A stronger kick doesn't always leave more damage, and a narrow window of damage can be missed between the kicks that were tried, or below them.", "tests_of_the_method": "The cell's size, the friction and the rules for ending a trajectory were tested without DFT, on 180 thresholds in eight classical models of Si, diamond, SiC, GaN, CdTe, quartz and MgO, against longer runs in cells of about 4,000 atoms with no friction, and with the damage relaxed in both. Of the thresholds for any damage, 60% were the same and 86% within 20%, but 8% differed by over a factor of 1.5, and those for a vacancy and an interstitial did about as well. In the same models a search in steps of 9.5% found a lower window of damage in a tenth of the cases, a median 30% lower. The PAW files' errors at short range are from two free atoms' energy in r²SCAN, in VASP at 400 eV, less that with all electrons, in PySCF. Of 24 relaxed vacancy–interstitial pairs that were drawn at random (in Al2O3, AlN, GaAs, Ge, MgO, Si3N4, SiC, SiGe, SiO2), and run for 0.5 ps at about 250 K, 24 lasted. ", "lab_check": "In tetrahedral semiconductors this method passed its check against measurements. It sets r²SCAN's least threshold for a vacancy and an interstitial, over 10 to 16 directions, against one study's least threshold for each atom, as measured by irradiation with electrons: Si in Si, 10.4 against 12.9 eV (−19%, Loferski and Rappaport, Phys. Rev. 111, 432 (1958)); Ge in Ge, 9.52 against 14.5 eV (−34%, Loferski and Rappaport, Phys. Rev. 111, 432 (1958)); C in diamond, 31.1 against 35 eV (−11%, Phys. Rev. B 14, 3690 (1976)); C in SiC (3C), 18 against 21 eV (−14%, Limoge, C. R. Physique 9, 370 (2008)); As in GaAs, 10.4 against 10 eV (+4%, Barry et al., IEEE Trans. Nucl. Sci. 37, 1726 (1990)); P in InP, 10.4 against 8 eV (+30%, Massarani and Bourgoin, Phys. Rev. B 34, 2470 (1986)); Ga in GaN, 23.7 against 19 eV (+25%, IEEE Trans. Nucl. Sci. (2002)). The median error is 19%, against a pass mark of 25%. Of the 13 pairs whose measured values differ by a factor of 1.5 or more, 11 are in the right order, against a mark of 80%, and the error in their log ratios is 32% of those ratios' size, against a mark of 50%. Our rule for an empty site was changed after InP's first results had been seen. That is 7 of the 14 atoms that were planned, and the rest were left out for their cost and their little use in chips. Indium in InP wasn't among them, as its two measurements disagree (3 to 4 eV, and 6.7), but our 10.4 eV is at least 55% over both, and with 6.7 the pairs' order would just miss its mark. Our damage may be among any element and has to last only a picosecond or less, whereas a measurement is put down to one element, and sees only defects that last far longer.", "crystal_in_r²SCAN": {"name": "SiGe (zinc blende structure)", "axes_in_which_directions_are_indexed_Å": {"a": [5.553, 0.0, 0.0], "b": [0.0, 5.553, 0.0], "c": [0.0, 0.0, 5.553]}, "volume_per_atom_Å³": 21.41, "masses_Da": {"Si": 28.08, "Ge": 72.63}, "shortest_distance_between_the_supercell's_images_Å": 16.2, "the_struck_atom's_bonds_Å": {"Si": [2.4, 2.4, 2.4, 2.4]}, "the_struck_atom's_Bader_charge": -0.37, "mean_Bader_charges": {"Si": 0.37, "Ge": -0.37}}, "direction": {"name": "random direction 5, along [0.75 0.4 1], 54° from pointing at a bonded neighbour", "unit_vector": [0.57, 0.306, 0.762], "atoms_near_its_line": [{"element": "Si", "ahead_Å": 0.16, "aside_Å": 2.4}, {"element": "Si", "ahead_Å": 0.69, "aside_Å": 2.3}, {"element": "Si", "ahead_Å": 1.42, "aside_Å": 1.94}, {"element": "Ge", "ahead_Å": 3.7, "aside_Å": 1.32}, {"element": "Si", "ahead_Å": 4.39, "aside_Å": 1.38}]}, "threshold_displacement_energy_in_r²SCAN": {"for_any_lasting_damage": {"eV": 23.7, "between_eV": [22.6, 24.8]}, "for_a_vacancy_and_an_interstitial": {"eV": 23.7, "between_eV": [22.6, 24.8]}, "about": "Each is the middle of the two kicks that it lies between. The second needs an empty site: one that is left over when as many sites as possible are each given an atom of their own, within 0.8 of their shortest bond, or 0.65 for an atom of another element that has a nearer site. The second is usually sought up to three times the first, or 153 eV. The first also counts switched bonds and swapped atoms, if they cost over 0.5 eV. Either counts damage among any of the crystal's elements, and not only the struck one."}, "kicks_tried_in_r²SCAN": [{"kick_eV": 6.91, "outcome": "no damage: the crystal healed", "farthest_move_of_the_struck_atom_Å": 2.08, "most_kinetic_energy_of_another_atom_eV": 1.4, "fs": 243, "steps": 58, "drift_in_energy_as_percent_of_the_kick": 0.1}, {"kick_eV": 8.29, "outcome": "no damage: the crystal healed", "farthest_move_of_the_struck_atom_Å": 2.39, "most_kinetic_energy_of_another_atom_eV": 2.1, "fs": 351, "steps": 85, "drift_in_energy_as_percent_of_the_kick": 0.4}, {"kick_eV": 9.95, "outcome": "no damage: the crystal healed", "farthest_move_of_the_struck_atom_Å": 2.81, "most_kinetic_energy_of_another_atom_eV": 2.9, "fs": 397, "steps": 100, "drift_in_energy_as_percent_of_the_kick": 0.2}, {"kick_eV": 11.9, "outcome": "no damage: the crystal healed", "farthest_move_of_the_struck_atom_Å": 3.41, "most_kinetic_energy_of_another_atom_eV": 1.5, "fs": 382, "steps": 91, "drift_in_energy_as_percent_of_the_kick": -0.1}, {"kick_eV": 14.3, "outcome": "not counted as damage, for its low energy, though 1 Ge and 1 Si stayed out of place", "farthest_move_of_the_struck_atom_Å": 5.14, "most_kinetic_energy_of_another_atom_eV": 1.4, "stored_energy_eV": -0.06, "fs": 1073, "steps": 233, "drift_in_energy_as_percent_of_the_kick": 0.1}, {"kick_eV": 17.2, "outcome": "not counted as damage, for its low energy, though 1 Ge and 1 Si stayed out of place", "farthest_move_of_the_struck_atom_Å": 5.44, "most_kinetic_energy_of_another_atom_eV": 1.4, "stored_energy_eV": -0.07, "fs": 513, "steps": 125, "drift_in_energy_as_percent_of_the_kick": 0.1}, {"kick_eV": 20.6, "outcome": "not counted as damage, for its low energy, though 1 Ge and 1 Si stayed out of place", "farthest_move_of_the_struck_atom_Å": 5.67, "most_kinetic_energy_of_another_atom_eV": 1.8, "stored_energy_eV": -0.06, "fs": 1271, "steps": 286, "drift_in_energy_as_percent_of_the_kick": 0.0}, {"kick_eV": 22.6, "outcome": "not counted as damage, for its low energy, though 1 Ge and 1 Si stayed out of place", "farthest_move_of_the_struck_atom_Å": 5.84, "most_kinetic_energy_of_another_atom_eV": 2.1, "stored_energy_eV": -0.07, "fs": 1732, "steps": 390, "drift_in_energy_as_percent_of_the_kick": 0.1}, {"kick_eV": 24.8, "outcome": "damage (empty sites: 1 Si; atoms between sites or sharing one: 1 Si; atoms on another element's site: 1 Ge and 1 Si)", "farthest_move_of_the_struck_atom_Å": 7.63, "most_kinetic_energy_of_another_atom_eV": 2.4, "stored_energy_eV": 6.66, "fs": 842, "steps": 210, "drift_in_energy_as_percent_of_the_kick": -0.2}], "course_of_the_weakest_damaging_kick_in_r²SCAN": {"kick_eV": 24.8, "columns": ["fs", "the struck atom's distance from its site, Å", "its kinetic energy, eV", "the cell's potential energy, eV"], "rows": [[5.48, 0.44, 23.87, 0.93], [8.32, 0.67, 22.95, 1.8], [12.69, 1.0, 21.5, 3.04], [18.74, 1.45, 19.88, 4.19], [26.64, 2.01, 17.55, 6.33], [39.08, 2.78, 11.89, 10.97], [59.01, 3.72, 8.34, 11.05], [88.58, 4.99, 6.65, 14.18], [132.72, 5.93, 0.33, 18.33], [199.98, 6.15, 0.14, 17.76], [295.57, 6.38, 0.4, 17.59], [444.6, 6.9, 0.62, 14.49], [668.17, 7.52, 0.31, 12.83]], "highest_potential_energy": {"eV": 18.87, "as_percent_of_the_kick": 76, "fs": 120.8, "the_struck_atom's_distance_from_its_site_Å": 5.81}, "most_kinetic_energy_of_another_atom": {"element": "Ge", "eV": 2.36, "fs": 49.7}, "closest_approaches_Å": {"Ge–Ge": 1.97, "Ge–Si": 1.91, "Si–Si": 2.13}, "error_of_the_PAW_files_for_two_free_atoms_that_close_as_percent_of_the_kick": {"Ge–Ge": 0.1, "Ge–Si": 0.2}}, "what_it_leaves_in_r²SCAN": {"kick_eV": 24.8, "the_struck_atom_ends": "on a site of Si, 7.2 Å from its start", "empty_sites": [{"element": "Si", "from_the_struck_atom's_site_Å": 2.4}], "atoms_out_of_place": 3, "those_atoms": [{"atom": "the struck Ge (number 1)", "moved_Å": 7.19, "nearest_site": "Si", "from_that_site_Å": 0.07, "from_the_nearest_empty_site_or_its_periodic_image_Å": 6.83, "neighbours_Å": [["Ge", 2.46], ["Ge", 2.5], ["Ge", 2.5], ["Ge", 2.56], ["Si", 2.62]]}, {"atom": "another Si (number 78)", "moved_Å": 2.55, "nearest_site": "Si", "from_that_site_Å": 2.08, "from_the_nearest_empty_site_or_its_periodic_image_Å": 5.74, "neighbours_Å": [["Si", 2.42], ["Si", 2.54], ["Si", 2.56], ["Ge", 2.62], ["Ge", 2.69], ["Ge", 2.69], ["Ge", 2.71]]}, {"atom": "another Si (number 118)", "moved_Å": 2.17, "nearest_site": "Ge", "from_that_site_Å": 0.28, "from_the_nearest_empty_site_or_its_periodic_image_Å": 2.17, "neighbours_Å": [["Si", 2.34], ["Si", 2.39], ["Si", 2.4]]}], "atoms_that_took_a_like_atom's_site": 0, "stored_energy_eV": 6.66, "stored_as_percent_of_the_kick": 27}, "energies_by_method": {"about": "Single points in VASP, without spin, on the r²SCAN structures from the kick of 24.8 eV, each less the perfect cell's energy in the same method. They show how far the methods agree on the energies behind the threshold, and aren't thresholds themselves.", "potential_energy_of_its_highest_frame": {"r²SCAN": {"eV": 18.88}, "PBEsol": {"eV": 15.98, "percent_over_r²SCAN": -15.3}, "RPBE": {"eV": 16.84, "percent_over_r²SCAN": -10.8}, "HSE06": {"eV": 19.28, "percent_over_r²SCAN": 2.1}, "with_other_settings": {"r²SCAN on four k-points": {"eV": 18.79, "percent_over_r²SCAN": -0.5}}, "the_methods_agree_on_its_sign": true}, "energy_stored_in_the_relaxed_damage": {"r²SCAN": {"eV": 6.66}, "PBEsol": {"eV": 5.16, "percent_over_r²SCAN": -22.5}, "RPBE": {"eV": 5.3, "percent_over_r²SCAN": -20.5}, "HSE06": {"eV": 6.9, "percent_over_r²SCAN": 3.6}, "with_other_settings": {"r²SCAN on four k-points": {"eV": 6.71, "percent_over_r²SCAN": 0.7}}, "the_methods_agree_on_its_sign": true}, "spin": "In r²SCAN, a start from parallel moments on the atoms around the damage finds no lower state with spin."}, "projectiles_from_r²SCAN's_threshold_for_any_damage": {"about": "The least energy with which each could hand a free atom of this element 23.7 eV, in one head-on collision. These aren't a real ion's thresholds: it loses energy on its way in and pushes on several atoms at once, but in a compound can hand on more by way of another element's atom.", "ions_eV": {"H": 439.0, "He": 120.0, "B": 52.5, "F": 36.1, "Ar": 25.9, "As": 23.7, "Xe": 25.8}, "electron_keV": 520.0}, "doubts": ["Some of these results are doubtful; see the notes after them."], "structures": {"about": "Lengths are in Å, positions are Cartesian, and atoms are counted from 0.", "primitive_cell": {"symbols": ["Si", "Ge"], "cell": [[0.0, 2.7765, 2.7765], [2.7765, 0.0, 2.7765], [2.7765, 2.7765, 0.0]], "positions": [[5.5531, 2.7765, 2.7765], [1.3883, 1.3883, 1.3883]]}, "struck_atom_of_the_primitive_cell": 1, "supercell_in_primitive_vectors": [[-5, 2, 2], [-2, 5, -1], [2, 1, -5]], "struck_atom_of_the_supercell": {"number": 1, "starts_at": [15.271, -9.718, -1.388]}, "supercell_after_the_kick_of_24.8_eV": {"symbols": ["Si", "Ge", "Si", "Ge", "Si", "Ge", "Si", "Ge", "Si", "Ge", "Si", "Ge", "Si", "Ge", "Si", "Ge", "Si", "Ge", "Si", "Ge", "Si", "Ge", "Si", "Ge", "Si", "Ge", "Si", "Ge", "Si", "Ge", "Si", "Ge", "Si", "Ge", "Si", "Ge", "Si", "Ge", "Si", "Ge", "Si", "Ge", "Si", "Ge", "Si", "Ge", "Si", "Ge", "Si", "Ge", "Si", "Ge", "Si", "Ge", "Si", "Ge", "Si", "Ge", "Si", "Ge", "Si", "Ge", "Si", "Ge", "Si", "Ge", "Si", "Ge", "Si", "Ge", "Si", "Ge", "Si", "Ge", "Si", "Ge", "Si", "Ge", "Si", "Ge", "Si", "Ge", "Si", "Ge", "Si", "Ge", "Si", "Ge", "Si", "Ge", "Si", "Ge", "Si", "Ge", "Si", "Ge", "Si", "Ge", "Si", "Ge", "Si", "Ge", "Si", "Ge", "Si", "Ge", "Si", "Ge", "Si", "Ge", "Si", "Ge", "Si", "Ge", "Si", "Ge", "Si", "Ge", "Si", "Ge", "Si", "Ge", "Si", "Ge", "Si", "Ge", "Si", "Ge", "Si", "Ge", "Si", "Ge", "Si", "Ge", "Si", "Ge", "Si", "Ge", "Si", "Ge", "Si", "Ge", "Si", "Ge"], "cell": [[11.1062, -8.3296, -8.3296], [11.1062, -8.3296, 8.3296], [-11.1062, -8.3296, 8.3296]], "positions": [[19.39, -8.37, -0.03], [19.41, -5.6, 2.82], [19.39, -11.11, 2.75], [15.27, -12.5, 1.37], [19.46, -13.9, 5.55], [15.28, -15.27, 4.15], [22.19, -11.11, 5.56], [18.06, -12.51, 4.17], [19.47, -16.66, 8.32], [15.28, -18.06, 6.93], [13.88, -5.56, -2.78], [9.79, -6.97, -4.14], [13.93, -8.33, -0.01], [9.8, -9.71, -1.39], [16.64, -5.57, -0.02], [12.5, -6.94, -1.37], [13.88, -11.12, 2.77], [9.79, -12.48, 1.34], [16.64, -8.35, 2.77], [12.51, -9.71, 1.37], [13.9, -13.87, 5.54], [9.7, -15.29, 4.15], [16.68, -11.11, 5.55], [12.49, -12.5, 4.15], [19.47, -8.34, 5.58], [15.27, -9.74, 4.17], [13.89, -16.68, 8.33], [9.7, -18.07, 6.93], [16.67, -13.88, 8.33], [12.53, -15.3, 6.91], [19.4, -11.12, 8.37], [15.29, -12.49, 6.94], [13.88, -19.45, 11.11], [9.7, -20.82, 9.71], [11.11, -5.55, 0.01], [6.96, -6.95, -1.39], [8.37, -11.1, 2.75], [4.17, -12.49, 1.39], [11.12, -8.32, 2.76], [6.96, -9.72, 1.38], [13.88, -5.54, 2.78], [9.72, -6.93, 1.4], [8.29, -13.91, 5.53], [4.18, -15.26, 4.16], [11.11, -11.1, 5.52], [6.96, -12.48, 4.14], [13.89, -8.32, 5.55], [9.72, -9.7, 4.15], [16.65, -5.55, 5.58], [12.49, -6.94, 4.17], [11.12, -13.9, 8.31], [6.89, -15.3, 6.92], [13.92, -11.06, 8.32], [9.71, -12.51, 6.87], [16.67, -8.32, 8.34], [12.49, -9.71, 6.93], [11.11, -16.7, 11.12], [6.87, -18.07, 9.67], [13.93, -13.93, 11.14], [9.73, -15.36, 9.69], [5.56, -8.34, 2.77], [1.39, -9.74, 1.38], [8.31, -5.55, 2.78], [4.18, -6.96, 1.37], [11.1, -2.78, 2.78], [6.88, -4.15, 1.45], [5.56, -11.11, 5.54], [1.37, -12.5, 4.17], [8.32, -8.31, 5.54], [4.17, -9.72, 4.16], [11.1, -5.55, 5.55], [6.9, -6.91, 4.17], [8.33, -11.09, 8.31], [4.16, -12.49, 6.93], [11.14, -8.28, 8.31], [6.93, -9.69, 6.92], [13.88, -5.55, 8.34], [9.69, -6.92, 6.94], [9.93, -12.32, 9.9], [4.16, -15.26, 9.74], [11.35, -10.94, 11.29], [6.88, -12.47, 9.7], [13.86, -8.32, 11.14], [9.77, -9.64, 9.75], [11.27, -13.83, 13.94], [6.88, -15.35, 12.58], [5.43, -2.81, 2.87], [1.5, -4.17, 1.4], [8.29, -0.02, 2.79], [4.17, -1.35, 1.42], [2.78, -8.34, 5.56], [-1.42, -9.74, 4.15], [5.46, -5.51, 5.53], [1.38, -6.97, 4.16], [8.29, -2.78, 5.54], [3.89, -4.08, 4.33], [2.77, -11.11, 8.33], [-1.4, -12.5, 6.97], [5.55, -8.33, 8.34], [1.38, -9.72, 6.94], [8.29, -5.53, 8.31], [4.17, -6.95, 6.96], [11.09, -2.78, 8.32], [6.87, -4.14, 6.93], [5.53, -11.09, 11.12], [1.39, -12.49, 9.72], [8.33, -8.3, 11.14], [4.15, -9.71, 9.72], [11.09, -5.55, 11.1], [6.95, -6.94, 9.72], [8.35, -11.07, 13.91], [4.16, -12.5, 12.5], [11.24, -8.4, 13.85], [6.94, -9.71, 12.5], [8.36, -13.88, 16.66], [4.16, -15.27, 15.29], [5.57, 2.79, 2.78], [1.4, 1.4, 1.41], [3.91, -1.44, 6.83], [-1.3, -4.13, 4.27], [5.43, -0.07, 5.6], [1.91, -1.51, 4.53], [-0.01, -8.33, 8.34], [-4.16, -9.72, 6.96], [2.76, -5.56, 8.34], [-1.34, -6.91, 6.93], [5.4, -2.71, 8.22], [1.72, -4.04, 6.81], [2.77, -8.33, 11.11], [-1.41, -9.72, 9.73], [5.56, -5.54, 11.1], [1.38, -6.95, 9.73], [2.77, -11.11, 13.89], [-1.4, -12.49, 12.49], [5.55, -8.32, 13.89], [1.39, -9.72, 12.5], [5.57, -11.11, 16.66], [1.39, -12.5, 15.28], [0.13, -2.81, 8.25], [-4.14, -4.17, 6.95], [-0.01, -5.56, 11.1], [-4.15, -6.93, 9.72], [-0.01, -8.34, 13.88], [-4.24, -9.73, 12.52]]}}, "notes_on_the_results": {"doubts": ["At 24.8 eV the interstitial went so far that it ends nearer a periodic image of its vacancy than the vacancy itself."]}, "run_times": ["r²SCAN relaxation of the crystal's own cell in VASP (2 atoms): 33 s on 16 vCPUs (AMD EPYC).", "r²SCAN relaxation in VASP (144 atoms): 229 s on 32 vCPUs (AMD EPYC).", "a leg of a r²SCAN trajectory in VASP, 20 runs (144 atoms): 529 to 3,661 s each on 32 vCPUs (AMD EPYC, Intel Xeon).", "r²SCAN relaxation after a trajectory, in VASP, 5 runs (144 atoms): 247 to 2,206 s each on 32 vCPUs (AMD EPYC, Intel Xeon).", "single points in VASP (r²SCAN, PBEsol, RPBE), 3 runs (144 atoms): 118 to 206 s each on 32 vCPUs (AMD EPYC, Intel Xeon).", "single point in VASP (r²SCAN), 4 runs (144 atoms): 148 to 440 s each on 32 vCPUs (AMD EPYC).", "single points in VASP (r²SCAN, HSE06), 3 runs (144 atoms): 1,156 to 1,387 s each on 32 vCPUs (AMD EPYC, Intel Xeon).", "r²SCAN single point in VASP, with Bader's charges by critic2 (144 atoms): 173 s on 32 vCPUs (AMD EPYC)."]}